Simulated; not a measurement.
{"material": "amorphous Ti₀.₈Ba₀.₂O₁.₈ on GaN", "family": "amorphous insulators on GaN and silicon carbide", "design": {"channel": "GaN", "host": "Ti", "guest": "Ba", "share": 0.2, "nitrogen": 0}, "what": "one cell of amorphous Ti₀.₈Ba₀.₂O₁.₈", "formula": "Ba7Ti28O63", "method": "Quenched from the melt with the learned potential PET-MAD, which also gave the vibrations, and relaxed with its cell in r²SCAN (our DFT code). The gap with vibrations is from one snapshot, so its difference from the gap at rest is noisy. A gap is at Γ. It passes over one filled level for every 20 anions, and up to as many empty ones that are spread over fewer than ten atoms. Our DFT code is version 0.2.0, and VASP is version 6.6.1, in our patched build r10. PET-MAD gives forces in two ways, as the gradient of its energy and by a quicker direct prediction, which needn't agree with it. This cell was quenched with the gradient, and the glasses in the method's own check against measurements with the direct forces. The optical permittivity is from r²SCAN in VASP.", "check_against_measurements": {"summary": "Barriers for holes were compared with 18 photoemission values from three groups, mostly of simple oxides on GaN. A change of insulator within one group's values was 0.63 eV off, against 1.03 eV for predicting no change, but among the metal oxides alone it was hardly better than predicting no change. Barriers for electrons failed the same check (1.6 eV off, no better than no change), and oxynitrides, the interface's own dipole and the other properties are unchecked.", "properties": {"barrier for holes": {"bar": "missed, with an error in a change of 0.63 eV, where 0.5 was allowed and predicting no change gives 1.03", "least_change_taken_as_resolved": "0.65 eV"}}, "failed": {"barrier for electrons": "an error in a change of 1.63 eV, against a bar of 0.50 and 1.60 for predicting no change"}}, "known_limit": "Against 12 measured cases on GaN and SiC, ten of this method's conduction edges were within about 0.8 eV, as often high as low. MgO's was about 3 eV too low, and that of an oxide of Al and Ti 1.5 eV too high. So a change in the barrier for electrons between insulators was no better than predicting none.", "caveats": ["By our own rule, a cell is partly crystallised if its cations' strongest Bragg peak is over half a perfect crystal's. Glassy ones have 0.15 to 0.4 of it, and some lie between.", "The hybrid's gaps of these glasses can miss those of real films by about 2 eV either way. Silica's is 9.9 eV against a measured 8.9 (Afanas'ev and Stesmans, 2000), and MgO's barriers on GaN are 2.3 eV for holes and 0.1 for electrons, against a measured 1.2 and 2.8 (Supardan and colleagues, 2019)."], "quench_ps": 14.1, "partly_crystallised": false, "density_g_cm3": 3.481, "optical_permittivity_zz": 3.809, "gap_ev": {"r2scan": 3.609, "hse06": 4.809, "dielectric_dependent_pbe0": 5.699, "dielectric_dependent_pbe0_with_vibrations": 5.512}, "cations": {"Ba": {"anions_around": 6.857, "median_bond_angstrom": 2.814}, "Ti": {"anions_around": 4.75, "median_bond_angstrom": 1.869}}, "largest_force_left_ev_angstrom": 0.044, "structure_from_learned_potential": {"lattice_angstrom": [[11.644, 0.0, 0.0], [0.0, 11.644, 0.0], [0.0, 0.0, 11.644]], "sites_fractional": [["O", 0.8846, 0.2894, 0.4101], ["Ti", 0.1148, 0.1077, 0.269], ["O", 0.796, 0.2399, 0.7313], ["O", 0.7454, 0.6373, 0.0957], ["Ti", 0.5653, 0.7082, 0.4029], ["Ti", 0.279, 0.2063, 0.4846], ["O", 0.1054, 0.4106, 0.0798], ["Ti", 0.9036, 0.9015, 0.7502], ["O", 0.801, 0.1614, 0.9907], ["O", 0.2443, 0.1472, 0.769], ["Ti", 0.625, 0.4386, 0.3876], ["O", 0.2514, 0.3211, 0.5809], ["O", 0.0026, 0.9359, 0.6325], ["O", 0.1026, 0.8114, 0.4591], ["O", 0.0422, 0.0262, 0.3878], ["Ti", 0.112, 0.9552, 0.5337], ["Ti", 0.5207, 0.2323, 0.5494], ["Ti", 0.8808, 0.2275, 0.8661], ["O", 0.9972, 0.5795, 0.4553], ["Ti", 0.1269, 0.2465, 0.7028], ["O", 0.534, 0.6558, 0.9527], ["O", 0.5887, 0.1588, 0.2073], ["Ti", 0.864, 0.2911, 0.5689], ["Ba", 0.0756, 0.4064, 0.3078], ["O", 0.5766, 0.7318, 0.6979], ["O", 0.6789, 0.7087, 0.2951], ["O", 0.6509, 0.0446, 0.8137], ["O", 0.1791, 0.3693, 0.7798], ["O", 0.7913, 0.0753, 0.3102], ["Ti", 0.3169, 0.0375, 0.6849], ["O", 0.3674, 0.041, 0.002], ["O", 0.6147, 0.1176, 0.5929], ["Ba", 0.2069, 0.7076, 0.7294], ["O", 0.9008, 0.3624, 0.9441], ["O", 0.7635, 0.5771, 0.8604], ["O", 0.2382, 0.9102, 0.626], ["O", 0.8677, 0.0326, 0.8251], ["O", 0.9056, 0.4904, 0.1689], ["O", 0.5564, 0.3735, 0.2699], ["Ti", 0.4647, 0.2255, 0.245], ["Ti", 0.8054, 0.6183, 0.2377], ["Ti", 0.3328, 0.3958, 0.7235], ["Ba", 0.6001, 0.5155, 0.688], ["O", 0.9929, 0.1898, 0.2415], ["O", 0.9985, 0.8076, 0.8388], ["O", 0.9712, 0.6081, 0.7076], ["Ti", 0.3053, 0.7268, 0.2405], ["O", 0.1655, 0.0523, 0.1301], ["Ti", 0.9002, 0.666, 0.8344], ["Ti", 0.9785, 0.4722, 0.0316], ["O", 0.3334, 0.6335, 0.1195], ["O", 0.3883, 0.3934, 0.8805], ["O", 0.7723, 0.938, 0.6401], ["O", 0.4276, 0.2489, 0.4113], ["O", 0.1803, 0.6365, 0.3034], ["O", 0.5558, 0.5607, 0.4624], ["O", 0.934, 0.7153, 0.2634], ["Ti", 0.4006, 0.7268, 0.0113], ["Ba", 0.0292, 0.8318, 0.0657], ["O", 0.292, 0.762, 0.9173], ["O", 0.3814, 0.0698, 0.2432], ["O", 0.6168, 0.4267, 0.0063], ["Ba", 0.6373, 0.9356, 0.2242], ["O", 0.6025, 0.9847, 0.0111], ["O", 0.7594, 0.4971, 0.332], ["O", 0.39, 0.116, 0.5681], ["O", 0.4264, 0.9895, 0.7798], ["Ba", 0.2093, 0.2342, 0.9823], ["Ti", 0.7319, 0.0843, 0.6841], ["O", 0.8505, 0.1288, 0.5487], ["O", 0.6412, 0.3272, 0.4972], ["O", 0.2181, 0.8524, 0.2088], ["O", 0.9829, 0.6185, 0.9637], ["O", 0.0288, 0.2002, 0.8235], ["Ti", 0.6867, 0.7947, 0.6281], ["O", 0.5222, 0.2049, 0.9184], ["Ti", 0.6626, 0.5762, 0.9806], ["O", 0.6091, 0.8283, 0.4867], ["Ti", 0.0548, 0.6986, 0.3685], ["O", 0.8263, 0.9183, 0.042], ["O", 0.4007, 0.2924, 0.1114], ["O", 0.3491, 0.5366, 0.69], ["O", 0.1678, 0.1119, 0.5596], ["O", 0.0097, 0.305, 0.6085], ["Ti", 0.3204, 0.9786, 0.1383], ["Ti", 0.5013, 0.0505, 0.908], ["Ti", 0.8906, 0.5744, 0.5746], ["Ti", 0.899, 0.1257, 0.3926], ["O", 0.8146, 0.445, 0.5997], ["Ba", 0.769, 0.2855, 0.1755], ["O", 0.426, 0.7409, 0.3408], ["O", 0.2036, 0.218, 0.3413], ["O", 0.7995, 0.7794, 0.7725], ["O", 0.4707, 0.3245, 0.6632], ["Ti", 0.4852, 0.3377, 0.9852], ["O", 0.7757, 0.6737, 0.5634], ["Ti", 0.7529, 0.0147, 0.9544], ["O", 0.4184, 0.8424, 0.1227]]}, "structure_after_r2scan": {"lattice_angstrom": [[11.577, -0.247, 0.071], [-0.247, 11.722, -0.029], [0.071, -0.029, 11.638]], "sites_fractional": [["O", 0.885, 0.2878, 0.414], ["Ti", 0.1107, 0.1107, 0.2715], ["O", 0.7962, 0.2403, 0.7342], ["O", 0.7669, 0.6396, 0.0879], ["Ti", 0.5652, 0.7017, 0.3926], ["Ti", 0.2774, 0.207, 0.4864], ["O", 0.1082, 0.4138, 0.0781], ["Ti", 0.8969, 0.9009, 0.7508], ["O", 0.7978, 0.1616, 0.9939], ["O", 0.2446, 0.1536, 0.7725], ["Ti", 0.623, 0.4383, 0.385], ["O", 0.2568, 0.3199, 0.5851], ["O", 0.9881, 0.9223, 0.622], ["O", 0.1171, 0.8185, 0.45], ["O", 0.0355, 0.0287, 0.3894], ["Ti", 0.1079, 0.9538, 0.5348], ["Ti", 0.5197, 0.231, 0.5543], ["Ti", 0.8786, 0.2291, 0.869], ["O", 0.0039, 0.5858, 0.4512], ["Ti", 0.1268, 0.2462, 0.706], ["O", 0.5512, 0.6659, 0.9575], ["O", 0.5825, 0.1548, 0.2089], ["Ti", 0.8695, 0.2907, 0.574], ["Ba", 0.0779, 0.4099, 0.3088], ["O", 0.5748, 0.7258, 0.6877], ["O", 0.6779, 0.6992, 0.2825], ["O", 0.6424, 0.0484, 0.8164], ["O", 0.1805, 0.3701, 0.7832], ["O", 0.785, 0.0759, 0.3145], ["Ti", 0.3105, 0.0408, 0.6894], ["O", 0.3577, 0.0418, 0.004], ["O", 0.6143, 0.1208, 0.5936], ["Ba", 0.2226, 0.701, 0.7226], ["O", 0.9015, 0.3641, 0.9457], ["O", 0.769, 0.5743, 0.8556], ["O", 0.2252, 0.9129, 0.6364], ["O", 0.8592, 0.0323, 0.8248], ["O", 0.9119, 0.4925, 0.1694], ["O", 0.5578, 0.369, 0.2662], ["Ti", 0.4608, 0.2221, 0.2479], ["Ti", 0.8108, 0.6164, 0.2353], ["Ti", 0.3373, 0.3914, 0.7308], ["Ba", 0.6086, 0.511, 0.6833], ["O", 0.9916, 0.1912, 0.2429], ["O", 0.9916, 0.817, 0.8449], ["O", 0.9797, 0.6178, 0.7023], ["Ti", 0.3089, 0.7285, 0.2293], ["O", 0.1555, 0.0474, 0.1334], ["Ti", 0.9071, 0.6681, 0.8316], ["Ti", 0.984, 0.4757, 0.0303], ["O", 0.3404, 0.6337, 0.1114], ["O", 0.3881, 0.3888, 0.8892], ["O", 0.7599, 0.9372, 0.6447], ["O", 0.428, 0.2469, 0.4142], ["O", 0.1844, 0.6338, 0.2984], ["O", 0.5504, 0.5579, 0.4562], ["O", 0.9388, 0.7179, 0.2629], ["Ti", 0.4131, 0.7305, 0.0071], ["Ba", 0.0136, 0.8404, 0.0697], ["O", 0.3134, 0.7585, 0.9049], ["O", 0.3662, 0.0688, 0.2484], ["O", 0.6185, 0.4324, 0.0118], ["Ba", 0.6283, 0.9353, 0.2275], ["O", 0.5914, 0.9861, 0.0127], ["O", 0.7623, 0.4946, 0.331], ["O", 0.3854, 0.1151, 0.5682], ["O", 0.419, 0.9938, 0.7814], ["Ba", 0.2046, 0.2351, 0.9859], ["Ti", 0.728, 0.0834, 0.6867], ["O", 0.851, 0.1281, 0.5538], ["O", 0.6372, 0.3335, 0.4983], ["O", 0.2099, 0.8444, 0.2018], ["O", 0.993, 0.6185, 0.956], ["O", 0.0263, 0.1991, 0.8264], ["Ti", 0.6892, 0.7884, 0.6192], ["O", 0.5242, 0.208, 0.9258], ["Ti", 0.6721, 0.5787, 0.9801], ["O", 0.6192, 0.8199, 0.4754], ["Ti", 0.0642, 0.7034, 0.3614], ["O", 0.8107, 0.9214, 0.0465], ["O", 0.3967, 0.2878, 0.1158], ["O", 0.3618, 0.5308, 0.6958], ["O", 0.1624, 0.1111, 0.5639], ["O", 0.0168, 0.3068, 0.6084], ["Ti", 0.3092, 0.9774, 0.1395], ["Ti", 0.4951, 0.0545, 0.9112], ["Ti", 0.8972, 0.577, 0.5718], ["Ti", 0.8955, 0.1262, 0.3967], ["O", 0.8243, 0.4438, 0.6004], ["Ba", 0.7704, 0.2846, 0.1805], ["O", 0.4275, 0.7421, 0.3338], ["O", 0.2015, 0.2226, 0.3451], ["O", 0.8006, 0.7725, 0.7637], ["O", 0.4744, 0.3185, 0.6729], ["Ti", 0.4857, 0.3385, 0.9925], ["O", 0.7787, 0.667, 0.5582], ["Ti", 0.7442, 0.0158, 0.9557], ["O", 0.4127, 0.8451, 0.1229]]}, "run_times": ["r²SCAN and HSE06 on the channel's crystal in our DFT code (4 atoms): 11 s on 16 vCPUs (Intel Xeon).", "melt and quench of the insulator on the channel with PET-MAD, 10 runs (289 atoms): 745 to 2,217 s each on 16 vCPUs (AMD EPYC, Intel Xeon).", "r²SCAN relaxation of the stack in our DFT code, 10 runs (379 atoms): 471 to 1,445 s each on 16 vCPUs (AMD EPYC).", "melt, quench and vibrations of the glass with PET-MAD, on its energy's gradient, 6 runs (98 atoms): 2,930 to 3,480 s each on 4 vCPUs (AMD EPYC).", "r²SCAN relaxation of the glass in our DFT code, 6 runs (98 atoms): 187 to 525 s each on 16 vCPUs (AMD EPYC).", "levels of the glass in our DFT code, once with HSE06 and twice with dielectric-dependent PBE0, 6 runs (98 atoms): 296 to 699 s each on 16 vCPUs (AMD EPYC, Intel Xeon)."]}